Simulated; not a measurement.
{"formula": "Ho2Ni2Sn", "space_group": "P4/mbm", "property": "plasma frequency and Fermi velocity", "method": {"name": "r²SCAN", "program": "Our DFT code and BoltzTraP2 26.3.1", "known_error": "In our tests on 28 metals, its plasma frequencies missed the measured ones by 13% in the median and were mostly too high, most of all in the magnets Fe and FeSn, at 1.7 and 2.6 times the measured."}, "notes": ["BoltzTraP2 interpolated the bands from 1800 irreducible k-points. The sums over the Fermi surface are at 300 K, without spin–orbit coupling. The plasma frequency is Drude's, unscreened. All electrons are taken to have one mean free path λ, which isn't calculated. Correlations that make electrons heavier are left out.", "The remaining notes are on the crystal's structure and ground state.", "A real form can lie above another if it is made at high pressure or temperature. DFT can also misrank two forms, as r²SCAN puts rutile above anatase, and hcp Co above bcc.", "Ho is calculated as trivalent, with its 4f electrons held in the core, so their moment and levels are left out. Its PAW file is pslibrary's, regenerated with an added f projector that was set by agreement with VASP.", "The ground state's values with spin–orbit coupling are our DFT code's without it, plus the changes that VASP finds in r²SCAN, since our DFT code can't add it with our PAW files that hold 4f electrons in the core."], "structure": {"cell": {"a": 7.281, "c": 3.624}, "sites": [["Ho", "4g", 0.1742, 0.6742, 0], ["Ni", "4h", 0.38, 0.88, 0.5], ["Sn", "2b", 0, 0, 0.5]], "relaxed_in": "r²SCAN", "starting_structure": "a calculated one from the Materials Project"}, "values": {"plasma_frequency_eV": 4.14, "rms_fermi_velocity_1e5_m_per_s": 4.85, "resistivity_times_mean_free_path_1e-16_ohm_m2": 15.0, "lowest_plasma_frequency_eV": 3.39, "highest_plasma_frequency_eV": 5.35, "resistivity_times_mean_free_path_along_best_axis_1e-16_ohm_m2": 10.1, "resistivity_times_mean_free_path_along_worst_axis_1e-16_ohm_m2": 19.7}, "ground_state": {"method": "r²SCAN", "program": "our DFT code", "energy_above_hull_meV_per_atom": 20, "magnetic_order_without_4f_moments": "none"}, "notes_on_the_results": {"notes": ["The plasma frequency is 3.39 eV in the ab plane and 5.35 along c, with a root mean square of 4.14. On their own k-mesh, these sums have 0.54 states per eV and atom at the Fermi level.", "The resistivity times λ is 19.7 × 10⁻¹⁶ Ω m² in the ab plane and 10.1 along c, with a harmonic mean of 15.0.", "The remaining notes are on the crystal's structure and ground state.", "The crystal lies 20 meV per atom above another structure of this formula, one built by analogy with a form of Ho₂Ni₂Pb, in space group Cmmm."]}, "run_times": {"this_property": ["Our DFT code, r²SCAN single point with band energies (10 atoms, 224 k-points, bands at 54 k-points): 21 s on 4 vCPUs (AMD EPYC).", "Our DFT code, r²SCAN single point with band energies, 9 runs (10 atoms, 224 k-points): from 13 s (bands at 320 k-points) to 30 s (bands at 900 k-points) on 16 vCPUs (AMD EPYC), summing to 2.8 min.", "BoltzTraP2, band interpolation and Boltzmann transport, 5 runs (10 atoms): from 3 s (8 bands, 54 irreducible k-points) to 25 s (10 bands, 1,800 irreducible k-points) on 4 vCPUs (Intel Xeon), summing to 43 s.", "Together these used 49 vCPU-minutes."]}}